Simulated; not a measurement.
{"formula": "Cd2SnGeP4", "space_group": "I-4", "property": "point defect", "of": {"defect": "Al on Sn's site"}, "method": {"name": "r²SCAN supercell at one k-point, searched from several starting structures in PBEsol, corrected for its size, and set against HSE06's band edges", "program": "VASP 6.6.1, with our DFT code for the band edges and the permittivity, and pydefect 0.10.1 for the correction", "known_error": "Twenty-four acceptors' levels were 0.26 eV from measured ones on average, and mostly too deep; formation energies were 0.5 eV off for Schottky and Frenkel pairs, nearly all in halides, and a like calculation of neutral oxygen vacancies was 0.8 eV off."}, "notes": ["Charges from +1 to −1 were calculated, in a supercell of 48 atoms whose images lie 10.8 Å apart. There, at one mean-value k-point, away from Γ, VASP relaxed ten defect structures with PBEsol, and then, with r²SCAN, the best at each charge that the defect held. A relaxation stops, often at its first step in the second functional, once it is predicted to gain under 4 meV more in the first or 8 meV in the second, and that gain is counted. One that runs out of steps may have up to 50 meV left. The size correction (after Kumagai and Oba) uses a static permittivity of 13.4.", "Only the nearest neighbours are listed, so longer bonds may be left out."], "structure": {"cell": {"a": 5.845, "c": 11.227}, "sites": [["Cd", "2a", 0, 0, 0], ["Cd", "2c", 0, 0.5, 0.25], ["Sn", "2b", 0, 0, 0.5], ["Ge", "2d", 0, 0.5, 0.75], ["P", "8g", 0.2293, 0.2649, 0.6309]], "relaxed_in": "r²SCAN", "starting_structure": "a calculated one from the Open Quantum Materials Database"}, "values": {"host_band_gap_eV": 1.4, "stable_charges": [0, -1], "transition_levels": [{"charges": "0/-1", "above_valence_band_eV": 0.03, "below_conduction_band_eV": 1.37, "kind": "shallow acceptor"}], "formation_energy_with_fermi_level_at_valence_band_top_eV": {"+1": 1.08, "0": 0.91, "-1": 0.94}, "formation_energy_with_fermi_level_in_mid_gap_eV": 0.24, "growth_for_these_energies": {"favours_the_defect": "most", "chemical_potentials_from_elements_at_0_K_eV": {"Al": -1.22, "Sn": -0.1}, "in_equilibrium_with": ["solid CdSnP₂ from the Materials Project", "solid AlP from the Materials Project", "solid CdP₂ from the Materials Project", "solid Cd₃P₂ from the Materials Project"]}}, "ground_state": {"method": "r²SCAN", "program": "our DFT code", "energy_above_hull_meV_per_atom": 4, "magnetic_order": "none"}, "notes_on_the_results": {"notes": ["Aligned by the mean electrostatic potential, HSE06's valence-band top lies 0.25 eV below r²SCAN's, and its conduction-band bottom 0.13 eV above r²SCAN's, whose gap is 1.01 eV with the supercell's settings. These values leave out spin–orbit coupling, which hardly changes the ground state's gap. Unless it is said below, a deep level stays put while those edges move, so its depth changes by that edge's shift.", "The level (0/−1) is shallow: no deeper state of its hole was found by a search that began in PBEsol, and a hydrogen-like model with a calculated band mass of 0.39 free-electron masses binds it by roughly 0.029 eV. No positive state was found to be stable in the gap (though the crossing (+1/−1) lies only 0.07 eV inside the valence band).", "At a charge of −1, it has 4 P at 2.37 Å, where Sn had 4 P at 2.52 Å.", "At a charge of +1 it or the atoms near it can rearrange, but the best such structure that was found misses being stable by 0.17 eV where it comes nearest: it has 4 P at 2.30 to 2.39 Å, where Sn had 4 P at 2.52 Å, and lies 0.4 Å off the site, and 2 P atoms have moved 0.9 to 1.0 Å off their sites, and two P have formed a bond of 2.23 Å.", "These energies put the crystal 4 meV per atom above its competing phases of other formulas, which is within the functional's error, so it is taken as level with them, which narrows the chemical potentials' range or fixes them.", "With the Fermi level less than 0.46 eV below the conduction-band bottom its energy is below zero, so it would form until it had pushed the Fermi level back.", "The remaining notes are on the crystal's structure and ground state.", "At its size, the gap in r²SCAN is typically 20 to 40% too narrow, by our tests, and can be under half the real one."]}, "run_times": {"this_property": ["Our DFT code, r²SCAN single point (8 atoms, 4×4×4 k-mesh): 6 s on 4 vCPUs (Intel Xeon 6975P-C).", "Our DFT code, HSE06 single point with band energies (8 atoms, 75 k-points, bands at 3 k-points): 63 s on 16 vCPUs (AMD EPYC).", "Our DFT code, r²SCAN single point with band energies (8 atoms, 5×5×5 k-mesh, bands at 4 k-points): 11 s on 4 vCPUs (AMD EPYC).", "Our DFT code, r²SCAN DFPT Γ-point phonons, permittivity and Born charges with their ground state (8 atoms, 128 k-points, further k-points of its own for the field's response): 97 s on 16 vCPUs (AMD EPYC).", "pydefect, finite-size charge corrections, 9 runs: 2 s each on 4 vCPUs (Intel Xeon), summing to 18 s.", "Its runs, timed or not, include those on the perfect crystal, and any on an element, but not those behind its hull of competing phases."]}}